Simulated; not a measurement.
{"formula": "AcPdSbH", "space_group": "P3m1", "property": "orbital make-up of the electronic states", "method": {"name": "r²SCAN, with Löwdin's projections of the states", "program": "our DFT code", "known_error": "In our tests on 61 crystals, our DFT code and VASP agreed within 0.05 eV on a centre and 1 point on a share nine times in ten, but another choice of orbitals often changes a share by 10 to 60% of itself, and typically moves a centre by 0.1 eV, or by 0.3 for an early metal's d and 0.7 for a metal's p."}, "notes": ["Our DFT code projects the states on free atoms' orbitals, made orthogonal by Löwdin's method, and our own script averages over energy, so counts and shares are approximate.", "A shell's centre is the mean energy of the middle 80% of its filled states, over all its element's atoms, and its marks are the means around their 10% and 90% points. Its count includes its share of the bonds, so a formally empty shell has one too.", "Energies are from the Fermi level, and states are counted down to −12 eV, or −17 for Ac 6d, Sb 5s and Sb 5p. A shell may have gaps between its marks, so its centre is a mean and needn't be a level. Weight in a distant band can pull a mark far out, and the centre too.", "Densities of states are of both spins, and are converged to about 5%, except beside narrow peaks and in dips. Those at the Fermi level are averaged over about 0.1 eV, so beside a steep edge they take in its tail.", "The rest of the states lies in shells that aren't named, such as most elements' outer s, or in no orbital, as between the atoms. Most metals' empty p shells aren't projected on, so their neighbours' counts and shares take in part of that weight.", "The d shell of Ac is wide enough to take in part of the neighbours' states, so its weight in the filled states and at the Fermi level can be too high.", "The f shell of Ac is empty in the free atom, so its count is mixed in from other states, and its weight in the filled states and at the Fermi level depends much on the projection.", "These states are calculated without spin–orbit coupling, which would split Sb 5p."], "structure": {"cell": {"a": 4.665, "c": 4.474}, "sites": [["Ac", "1a", 0, 0, 0], ["Pd", "1b", "1/3", "2/3", 0.4451], ["Sb", "1c", "2/3", "1/3", 0.5173], ["H", "1b", "1/3", "2/3", 0.0586]], "relaxed_in": "r²SCAN", "starting_structure": "a calculated one from the Alexandria database"}, "values": {"filled_shells": {"Ac 6d": {"electrons_per_atom": 2.1, "centre_eV": null, "lower_mark_eV": null, "upper_mark_eV": -0.5}, "Ac 5f": {"electrons_per_atom": 0.4, "centre_eV": -2.78, "lower_mark_eV": -8.0, "upper_mark_eV": -0.5}, "Pd 4d": {"electrons_per_atom": 9.2, "centre_eV": -3.23, "lower_mark_eV": -4.8, "upper_mark_eV": -1.5}, "Sb 5s": {"electrons_per_atom": 1.4, "centre_eV": -9.38, "lower_mark_eV": -9.8, "upper_mark_eV": -6.4}, "Sb 5p": {"electrons_per_atom": 3.6, "centre_eV": -2.49, "lower_mark_eV": -4.7, "upper_mark_eV": -0.6}, "H 1s": {"electrons_per_atom": 1.0, "centre_eV": -5.01, "lower_mark_eV": -6.1, "upper_mark_eV": -1.1}}, "states_at_the_fermi_level_per_eV_per_atom": 0.24, "mean_states_per_eV_per_atom_in_ranges_from_the_fermi_level": {"−1.5 to 0 eV": 0.6, "−0.3 to 0 eV": 0.31, "0 to 0.3 eV": 0.23, "0 to 1.5 eV": 0.18}, "shares_at_the_fermi_level_percent": {"Ac 6d": 28, "Sb 5p": 27, "Pd 4d": 26, "H 1s": 8, "Ac 5f": 7, "the rest": 4}, "states_at_the_fermi_level_per_eV_per_atom_of_its_element": {"Ac 6d": 0.27, "Ac 5f": 0.068, "Pd 4d": 0.25, "Sb 5s": 0.003, "Sb 5p": 0.26, "H 1s": 0.074}}, "ground_state": {"method": "r²SCAN", "program": "our DFT code", "energy_above_hull_meV_per_atom": 0, "magnetic_order": "none"}, "notes_on_the_results": {"notes": ["Part of Ac 6d lies far down, among the s bands, which pull its lower mark down to −8.1 eV, and can pull its centre too, which comes out at −2.87 eV, so neither is given as a value.", "Within 1.5 eV of the Fermi level the density of states, per eV and atom and averaged over about 0.1 eV, is highest (0.81) at −1.20 eV. It stays above half of that from −2.12 to −0.38 eV, which reaches beyond those 1.5 eV. Within 1.5 eV of the Fermi level it is lowest (0.021) at +1.05 eV."]}, "run_times": {"this_property": ["Our DFT code, r²SCAN single point with density of states (4 atoms, 648 k-points, 3,840-point k-mesh for the density of states): 29 s on 4 vCPUs (AMD EPYC)."]}}